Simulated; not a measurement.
{"formula": "CaLa5Sb6", "space_group": "C2/m", "property": "relaxed structure and formation energy", "method": {"name": "r²SCAN+rVV10", "program": "our DFT code"}, "notes": ["A learned potential took the relaxation's first steps, and DFT finished it. No distortion of lower symmetry was looked for, except any that an order of spins or orbitals brings, so the crystal may be unstable against one.", "The values with spin–orbit coupling rest on a further run, with no atom moved. All the others leave it out. In our tests on six compounds, our DFT code and VASP differed by 0.01 eV per atom on average in the coupling's effect on the formation energy.", "The hull is built from a list of measured and predicted phases of these elements, in the same method. Most of those were relaxed by a learned potential and then loosely by DFT, which in a few left the potential's cell as it was.", "The states at the Fermi level are averaged over about 0.1 eV.", "A label such as La1 counts that element's sites, in the structure's order.", "The formation energy is relative to fcc Ca, double hcp La and rhombohedral Sb.", "Our list of phases has no other structure of this formula, so none was compared."], "values": {"formation_energy_eV_per_atom": -1.407, "energy_above_hull_meV_per_atom": 41, "cohesive_energy_eV_per_atom": 4.75, "band_gap_eV": 0.0, "states_at_fermi_level_per_eV_per_atom": 0.41, "unenhanced_sommerfeld_coefficient_mJ_per_K2_per_mol_of_atoms": 0.98, "density_g_per_cm3": 5.87, "volume_Å3_per_atom": 34.52, "magnetic_order": "none", "formation_energy_with_spin_orbit_eV_per_atom": -1.418, "band_gap_with_spin_orbit_eV": 0.0, "dimensions_of_bonding": 3, "is_polar": false, "nearest_neighbours_Å": {"La–Sb": 3.25, "Ca–Sb": 3.26}, "neighbours": {"Ca": "6 Sb at 3.26 Å [octahedron]", "La1": "6 Sb (2 at 3.25 and 4 at 3.26 Å) [octahedron]", "La2": "6 Sb (4 at 3.25 and 2 at 3.26 Å) [octahedron]", "La3": "6 Sb (2 at 3.25 and 4 at 3.26 Å) [octahedron]", "Sb1": "5 La (3 at 3.25 and 2 at 3.26 Å) and 1 Ca at 3.26 Å", "Sb2": "5 La (2 at 3.25 and 3 at 3.26 Å) and 1 Ca at 3.26 Å"}, "lowest_mixture_of_other_formulas": [{"formula": "LaSb", "space_group": "Fm-3m", "share_of_atoms": 0.833, "formation_energy_eV_per_atom": -1.52, "structure_is_from": "the Materials Project"}, {"formula": "CaSb", "space_group": "P-62m", "share_of_atoms": 0.167, "formation_energy_eV_per_atom": -1.09, "structure_is_by_analogy": true}], "energy_above_that_mixture_meV_per_atom": 41}, "structure": {"cell": {"a": 7.978, "b": 13.806, "c": 7.98, "beta": 109.52}, "sites": [["Ca", "2a", 0, 0, 0], ["La", "2d", 0, 0.5, 0.5], ["La", "4g", 0, 0.3332, 0], ["La", "4h", 0, 0.1665, 0.5], ["Sb", "4i", 0.2504, 0, 0.7498], ["Sb", "8j", 0.25, 0.3331, 0.7507]], "relaxed_in": "r²SCAN+rVV10", "before_relaxation": {"source": "a calculated one from the Alexandria database", "space_group": "C2/m", "cell": {"a": 7.992, "b": 13.861, "c": 8.009, "beta": 109.49}, "sites": [["Ca", "2a", 0, 0, 0], ["La", "2d", 0, 0.5, 0.5], ["La", "4g", 0, 0.3333, 0], ["La", "4h", 0, 0.1663, 0.5], ["Sb", "4i", 0.2509, 0, 0.7493], ["Sb", "8j", 0.2495, 0.3327, 0.7505]]}}, "notes_on_the_results": {"notes": ["No lower state came from starting with parallel spins."], "on_the_method": {"known_error": "On compounds with a large volume per atom in our tests, it missed measured formation enthalpies by 0.06 eV per atom and volumes by 1.7% on average. Its competing phases and elements may have used any of our builds. Put on one zero, their energies agreed within 0.13 meV per atom in nine of ten, but about one magnetic run in fifty ended in another state."}}, "run_times": {"relaxation_and_ground_state": ["The learned potential PET-MAD, first guess at the structure, which DFT may not use (12 atoms): 17 s on 4 vCPUs (AMD EPYC).", "Our DFT code, r²SCAN+rVV10 single point (12 atoms, 3×3×3 k-mesh, spin-polarised): 31 s on 4 vCPUs (Intel Xeon).", "Our DFT code, r²SCAN+rVV10 single point, 4 runs (12 atoms): from 7 s (84 k-points, light settings) to 18 s (240 k-points) on 16 vCPUs (AMD EPYC), summing to 49 s.", "Our DFT code, r²SCAN+rVV10 relaxation (12 atoms, 96 k-points, 4 steps): 16 s on 16 vCPUs (AMD EPYC).", "Our DFT code, r²SCAN+rVV10 single point with band energies (12 atoms, 5×5×5 k-mesh, bands at 193 k-points): 19 s on 16 vCPUs (AMD EPYC).", "Our DFT code, r²SCAN+rVV10 single point with density of states (12 atoms, 60 k-points, 480-point k-mesh for the density of states): 30 s on 16 vCPUs (Intel Xeon).", "Our DFT code, r²SCAN+rVV10+SOC single point with density of states (12 atoms, 60 k-points, 480-point k-mesh for the density of states): 78 s on 16 vCPUs (AMD EPYC).", "Together these used 54 vCPU-minutes."]}}